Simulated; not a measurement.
{"formula": "CsTiVBr6", "space_group": "C2", "property": "refractive index and optical absorption", "method": {"name": "r²SCAN+U+rVV10 by independent particles, moved to HSE06's gap, without excitons, local fields, phonons or spin–orbit coupling", "program": "dft", "known_error": "We have no test on magnets, and in our tests on 54 other crystals with direct gaps over 1.2 eV, it missed the refractive index measured below the gap by 3% on average."}, "notes": ["In a magnet one shift for all transitions is crude, and those within an ion's own shell, which colour many such crystals, are missing.", "HSE06 can hold up moments and open a false gap in a compound that is really a metal, as many with one d electron or a mixed valence are.", "The onsets share the error of HSE06's gap. In our tests on 44 magnetic insulators of 3d metals, HSE06 missed the measured gap, mostly an edge of absorption, by 0.7 eV on average, and was usually too wide.", "The remaining notes are on the crystal's structure and ground state.", "The crystal's structure is within 0.1 Å of space group P312.", "In our tests on five chlorides and bromides, the gap in r²SCAN with a U was up to 1.5 eV too narrow.", "r²SCAN+U+rVV10 can choose the wrong magnetic order, or give one to a crystal that really has none.", "With a U, an order of the d orbitals can distort a crystal far more than it really does."], "caution": "The crystal's structure or ground state is in some doubt; see the notes after the results.", "values": {"refractive_index_at_long_wavelengths": 1.81, "electronic_permittivity": 3.28, "refractive_index_at_589_nm": 1.9, "refractive_index_at_589_nm_by_polarisation": {"at 7° from c": 1.84, "along b": 1.9, "nearly perpendicular to the bc plane": 1.95}, "birefringence_at_long_wavelengths": 0.039, "birefringence_at_589_nm": 0.109, "abbe_number": null, "onset_of_direct_absorption_at_1_per_μm_eV": 2.32, "onset_above_band_gap_eV": 0.02, "onset_of_direct_absorption_at_10_per_μm_eV": 4.1, "direct_absorption_at_589_nm_per_μm": 0, "efficiency_of_an_ideal_solar_cell_0.5_μm_thick_by_direct_absorption_percent": 8.3}, "structure": {"cell": {"a": 6.737, "b": 11.644, "c": 8.167, "beta": 90.16}, "sites": [["Cs", "2a", 0, 0, 0], ["Ti", "2b", 0, 0.333, 0.5], ["V", "2b", 0, 0.668, 0.5], ["Br", "4c", 0.1389, 0.4981, 0.6816], ["Br", "4c", 0.1773, 0.1825, 0.6816], ["Br", "4c", 0.1854, 0.8189, 0.6853]], "relaxed_in": "r²SCAN+U+rVV10 (U = 1.4 eV on Ti and 1 eV on V)", "starting_structure": "a calculated one from the Alexandria database"}, "ground_state": {"method": "r²SCAN+U+rVV10", "program": "dft", "energy_above_hull_meV_per_atom": 57, "magnetic_order": "antiferromagnetic"}, "notes_on_the_results": {"notes": ["Every transition is moved up by 0.98 eV, which makes the least direct gap 2.30 eV, as in HSE06. That is also its band gap.", "The transition across r²SCAN+U+rVV10's least direct gap is forbidden or nearly so: its Kane energy 2|p|²/m is under 0.01 eV. No transition at that point up to 3.0 eV higher has a mean Kane energy of 1 eV.", "The polarisations' onsets lie close together: their spread, from where one reaches 1 per μm to where all do, is 0.07 eV.", "Up to 9 eV, the mean ε₂, smoothed by 0.1 eV, has 7 peaks, of which the lowest in energy and the most prominent are 0.56 at 2.4 eV, 2.9 at 6.2 eV, 3.2 at 7.3 eV and 3.0 at 8.0 eV.", "The mean index doesn't rise from 656 nm to 486, where it is 1.87 and 1.77, so it has no Abbe number.", "Sunlight (AM1.5G) offers 9.0 mA/cm² above the band gap of 2.30 eV, of which a film 500 nm thick on a mirror, with no reflection at its front, absorbs 4.5. With only the radiative loss of a perfect absorber with that gap, a film's efficiency would be 8.3%.", "The remaining notes are on the crystal's structure and ground state.", "The crystal's relaxation began in space group P312 with 9 atoms in the primitive cell, and didn't keep that symmetry."]}, "run_times": {"this_property": ["HSE06 single point with band energies (18 atoms, 12 k-points, bands at 3 k-points, spin-polarised): 1.7 min on 16 vCPUs (Intel Xeon).", "r²SCAN+U+rVV10 single point with independent-particle optics (18 atoms, 72 k-points, 36-point k-mesh for the optics, 205 bands, k·p interpolation between the k-points, spin-polarised): 2.6 min on 16 vCPUs (Intel Xeon).", "r²SCAN+U+rVV10 single point with independent-particle optics (18 atoms, 72 k-points, 1 k-point for the optics, 51 empty bands, spin-polarised): 1.9 min on 16 vCPUs (Intel Xeon).", "Together these used 98 vCPU-minutes."]}}